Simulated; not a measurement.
{"formula": "KPuBr6", "space_group": "R-3", "property": "magnetic ground state among collinear orders", "method": {"name": "r²SCAN+rVV10", "program": "dft", "known_error": "On compounds of Ce, Yb and the actinides in our tests, it told rightly whether a magnet has a net moment or is an antiferromagnet in 29 of 41, and gave moments to 30 of 43 that have no magnetic order."}, "notes": ["The moments are spins alone, and a site's is that within a sphere whose radius is about 0.4 of its atom's shortest bond.", "The values with spin–orbit coupling rest on a further run, with no atom moved and the spins started along c. All the others leave it out. A small change in an actinide's spin doesn't show that the coupling matters little.", "A partly filled 5f shell has several states in r²SCAN, and a calculation can end in one that is up to 0.1 eV per atom above the lowest, with another gap and another ranking of the magnetic orders.", "The moments on plutonium are the spins alone, without the orbital moment, which opposes the spin and is usually as large or larger. The real moments on plutonium, and their order, may be quite different, or they may vanish.", "r²SCAN puts the filled 5f levels of plutonium too high and the empty ones too low, so the real gap may be much wider than r²SCAN's, as it was by 1.5 to 2 eV in our tests of three dioxides."], "caution": "Some of these results are doubtful; see the notes after them.", "structure": {"cell": {"a": 7.091, "c": 19.632}, "sites": [["K", "3a", 0, 0, 0], ["Pu", "3b", 0, 0, 0.5], ["Br", "18f", -0.002, 0.3907, 0.0887]], "relaxed_in": "r²SCAN+rVV10", "starting_structure": "a calculated one from the Alexandria database"}, "values": {"magnetic_order": "antiferromagnetic", "kind_of_order_is_decided_in_this_method": true, "net_moment_μB_per_formula_unit": 0.0, "site_moments_μB": {"Pu": [3.49, -3.49], "Br": [0.09, -0.09]}, "with_spin_orbit": {"sizes_of_spin_moments_μB": {"Pu": 3.23}}, "without_it_on_the_same_k_points": {"sizes_of_spin_moments_μB": {"Pu": 3.49}}, "list_of_orders": [{"order": "the ground state's order (spins opposed in 2/3 of the Pu–Pu pairs at 7.09 Å and 1/3 at 7.72 Å)", "energy_meV_per_magnetic_atom": -1.9}, {"order": "spins opposed in 2/3 of the Pu–Pu pairs at 7.09 Å and 2/3 at 7.72 Å", "energy_meV_per_magnetic_atom": -1.7}, {"order": "parallel spins", "energy_meV_per_magnetic_atom": 0}, {"order": "spins opposed in none of the Pu–Pu pairs at 7.09 Å and all at 7.72 Å", "energy_meV_per_magnetic_atom": 0.1}]}, "ground_state": {"method": "r²SCAN+rVV10", "program": "dft", "energy_above_hull_meV_per_atom": 89}, "notes_on_the_results": {"notes": ["By their coarse meshes of k-points, the list's energies can be several meV off.", "Spins are opposed in 2/3 of the Pu–Pu pairs at 7.09 Å and in 1/3 at 7.72 Å. The spins form alternating (101) layers, 5.9 Å apart. With its spins parallel, the net moment is 3.00 μB per formula unit, which counts the spin outside the spheres too.", "This is the lowest state found from four collinear starts. The list's distances and energies, per Pu, are from rougher runs with fewer k-points, on the structure relaxed from parallel spins. With the full k-points, and relaxed only where that promised a gain, this state lies 1.7 meV per Pu below parallel spins. Relaxing this order promised next to no gain, so its structure is the one to which the parallel start relaxed."]}}